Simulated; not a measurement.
{"formula": "Cu2SnS3", "space_group": "Imm2", "property": "band gap", "method": {"name": "HSE06, without phonons or spin–orbit coupling, but for the values that name the coupling", "program": "dft", "known_error": "In our tests on 80 compounds of Cu or Ag, HSE06 missed the measured gap by 0.35 eV on average, and was usually too narrow."}, "notes": ["The change that spin–orbit coupling makes to the gap is from HSE06 made self-consistent with it.", "The remaining notes are on the crystal's structure and ground state.", "r²SCAN puts Cu's and Ag's filled d levels too high, so such a compound's gap is typically 0.6 to 1.1 eV too narrow, and can close."], "values": {"band_gap_eV": 0.48, "gap_type": "direct", "valence_top_at": "Γ", "conduction_bottom_at": "Γ", "least_direct_gap_eV": 0.48, "band_gap_with_spin_orbit_eV": 0.48, "least_direct_gap_with_spin_orbit_eV": 0.48}, "structure": {"cell": {"a": 3.877, "b": 11.489, "c": 5.384}, "sites": [["Cu", "4d", 0, 0.3289, 0], ["Sn", "2a", 0, 0, 0.0295], ["S", "2b", 0, 0.5, 0.2325], ["S", "4d", 0, 0.1761, 0.2736]], "relaxed_in": "r²SCAN", "starting_structure": "a calculated one from the Alexandria database"}, "ground_state": {"method": "r²SCAN", "program": "dft", "energy_above_hull_meV_per_atom": 19, "band_gap_eV": 0.0, "band_gap_with_spin_orbit_eV": 0.0, "magnetic_order": "none"}, "run_times": {"this_property": ["HSE06 single point with band energies, 2 runs (6 atoms, 135 k-points): 25 s (bands at 6 k-points) and 36 s (bands at 4 k-points) on 16 vCPUs (AMD EPYC).", "HSE06 single point (6 atoms, 135 k-points): 29 s on 16 vCPUs (AMD EPYC).", "HSE06+SOC single point with band energies, 2 runs (6 atoms, 135 k-points): 2.2 min (bands at 2 k-points) and 3.4 min (bands at 4 k-points) on 16 vCPUs (AMD EPYC).", "Together these used 1.9 vCPU-hours."]}}